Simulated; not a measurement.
{"formula": "MgNi4Zn3", "space_group": "P4/mmm", "property": "Bader charges", "method": {"name": "r²SCAN, with Bader's analysis of the density", "program": "our DFT code", "known_error": "In our tests on over 100 crystals, our DFT code's and VASP's mean charges of an element differed by 0.01 e in the median, and by about 0.3 e at most, in perchlorates, where our DFT code's match a calculation with all the electrons."}, "notes": ["Sites are numbered by element in the order of the structure's list, and are given only where an element's atoms differ by 0.05 e or more.", "A Bader charge is not an oxidation state: in a salt it's usually smaller, and in an alloy it also counts how the atoms share the space.", "Our own script averages the atoms' charges, and gives any maximum of the density on a bond between two like atoms of a non-metal or metalloid to those atoms.", "Electrons between the atoms, as in an electride, count as an atom's unless the density has a maximum there."], "values": {"mean_charges_e": {"Mg": 1.58, "Ni": -0.47, "Zn": 0.1}, "charges_of_unlike_sites_e": {"Zn1": 0.21, "Zn2": -0.12, "Zn3": 0.22}, "mean_basin_volumes_Å3": {"Mg": 5.0, "Ni": 13.7, "Zn": 12.0}}, "structure": {"cell": {"a": 3.866, "c": 6.413}, "sites": [["Mg", "1a", 0, 0, 0], ["Ni", "4i", 0, 0.5, 0.2605], ["Zn", "1b", 0, 0, 0.5], ["Zn", "1c", 0.5, 0.5, 0], ["Zn", "1d", 0.5, 0.5, 0.5]], "relaxed_in": "r²SCAN", "starting_structure": "a calculated one from the Alexandria database"}, "ground_state": {"method": "r²SCAN", "program": "our DFT code", "energy_above_hull_meV_per_atom": 20, "magnetic_order": "none"}, "run_times": {"this_property": ["Our DFT code, r²SCAN single point with Bader charges (8 atoms, 968 k-points): 26 s on 4 vCPUs (AMD EPYC)."]}}